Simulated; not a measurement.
{"formula": "Mg3CdTe4", "space_group": "P-4m2", "property": "point defect", "of": {"defect": "Te vacancy", "site": ["Te", "2g", 0, 0.5, 0.6285]}, "method": {"name": "HSE06 supercell at one k-point, with the atoms held where r²SCAN+rVV10 left them after a search in PBEsol, and corrected for its size", "program": "VASP 6.6.1, with our DFT code for the band gap and the permittivities, and pydefect 0.10.1 for the correction", "known_error": "Seven anion vacancies' levels were 0.5 eV from measured ones on average."}, "notes": ["Charges from +2 to −4 were calculated, in a supercell of 48 atoms whose images lie 10.2 Å apart. There, at one mean-value k-point, away from Γ, VASP relaxed 21 defect structures with PBEsol, and then, with r²SCAN+rVV10, the best at each charge that the defect held. A relaxation stops, often at its first step in the second functional, once it is predicted to gain under 4 meV more in the first or 8 meV in the second, and that gain is counted. One that runs out of steps may have up to 50 meV left. The size correction (after Kumagai and Oba) uses a static permittivity of 7.8 to 7.9 by axis. Of two sites it is on the one that is lowest at a charge of +2, by 0.32 eV in PBEsol. Its other charges were started only there, and on another site its levels may differ.", "Only the nearest neighbours are listed, so longer bonds may be left out.", "The remaining notes are on the crystal's structure and ground state.", "The gap in r²SCAN+rVV10 is typically 20 to 30% too narrow, by our tests.", "With spin–orbit coupling a gap in r²SCAN+rVV10 is usually too narrow, so it needn't be nearer the real one than the gap without."], "caution": "Some of these results are doubtful; see the notes after them.", "values": {"host_band_gap_eV": 2.77, "stable_charges": [2, 0, -1, -2], "transition_levels": [{"charges": "+2/0", "above_valence_band_eV": 1.33, "below_conduction_band_eV": 1.44}, {"charges": "0/-1", "above_valence_band_eV": 2.61, "below_conduction_band_eV": 0.17}, {"charges": "-1/-2", "above_valence_band_eV": 2.74, "below_conduction_band_eV": 0.03}]}, "structure": {"cell": {"a": 4.571, "c": 12.894}, "sites": [["Mg", "1a", 0, 0, 0], ["Mg", "2f", 0.5, 0.5, 0.2484], ["Cd", "1d", 0, 0, 0.5], ["Te", "2g", 0, 0.5, 0.1243], ["Te", "2g", 0, 0.5, 0.6285]], "relaxed_in": "r²SCAN+rVV10", "starting_structure": "a calculated one, made by putting other elements into a structure from the Materials Project or the Crystallography Open Database and relaxing it with the learned potential PET-OMat"}, "ground_state": {"method": "r²SCAN+rVV10", "program": "our DFT code", "energy_above_hull_meV_per_atom": 2, "magnetic_order": "none"}, "notes_on_the_results": {"notes": ["VASP then ran HSE06 on five of the defect's structures and on the perfect cell, with the atoms held. Those are the states that were stable in r²SCAN or might become so, and the hybrid hasn't tested any other charge. The valence-band top is the perfect cell's highest level, moved by r²SCAN's step from its k-point to the true top, and the gap of 2.8 eV is HSE06's by our DFT code. These values leave out spin–orbit coupling, which narrows the ground state's gap by 0.25 eV.", "As the Fermi level rises through the gap, the defect's charge goes from +2 to 0, then −1, then −2. (+2/0) lies 1.33 eV above the valence-band top and 1.44 eV below the conduction-band bottom. It takes more than one electron at once (negative U), and there the charge +1 lies 0.42 eV higher. (0/−1) lies 2.61 eV above the valence-band top and 0.17 eV below the conduction-band bottom. (−1/−2) lies 2.74 eV above the valence-band top and 0.03 eV below the conduction-band bottom.", "Counting from the valence-band top, the study from r²SCAN+rVV10's energies, in the same gap, has (+2/0) at 1.11 eV; (0/−1) at 2.48 eV; (−1/−2) at 2.75 eV.", "At a charge of +2, its 2 nearest Mg (at first 2.78 Å away) move about 0.7 Å outwards, and its 2 nearest Cd (at first 2.82 Å away) move about 0.75 Å outwards. At a charge of 0, its 2 nearest Mg (at first 2.78 Å away) move about 0.15 Å outwards, and its 2 nearest Cd (at first 2.82 Å away) move about 0.85 Å inwards. At a charge of −1, with one unpaired electron, one Cd atom nearby moves 1.4 Å towards the site, and then has 1 Cd at 2.92 Å, 2 Te at 3.08 Å and 2 Mg at 3.31 to 3.33 Å. At a charge of −2, one Cd atom nearby moves 1.6 Å towards the site, and then has 1 Cd at 2.73 Å, 2 Te at 3.13 to 3.16 Å and 2 Mg at 3.19 Å.", "That near the conduction-band bottom, and at so high a charge, (−1/−2) may not lie in the gap at all, given the error of the correction for the cell's size.", "The charge −1 is stable by only 0.07 eV, which is within this method's error, so it may not be stable at all. HSE06 often makes so wide a gap too narrow, by a few tenths of an eV or, in the widest, by over 2 eV, so levels may lie further from one edge or both than is given, and one just inside the true gap may be missed."]}, "run_times": {"this_property": ["Our DFT code, r²SCAN single point, 2 runs (8 atoms): 7 s (32 k-points) and 13 s (128 k-points) on 4 vCPUs (Intel Xeon).", "Our DFT code, r²SCAN single point with band energies, 3 runs (8 atoms): from 9 s (32 k-points, bands at 3 k-points) to 15 s (147 k-points, bands at 4 k-points) on 4 vCPUs, summing to 38 s.", "Our DFT code, HSE06 single point with band energies (8 atoms, 36 k-points, bands at 2 k-points): 54 s on 16 vCPUs (AMD EPYC).", "Our DFT code, r²SCAN DFPT Γ-point phonons, permittivity and Born charges with their ground state (8 atoms, 72 k-points, further k-points of its own for the field's response): 49 s on 16 vCPUs (AMD EPYC).", "pydefect, finite-size charge corrections, 27 runs: 2 to 3 s each on 4 vCPUs, summing to 70 s.", "Its runs, timed or not, include those on the perfect crystal, and the semilocal search for the defect's structures."]}}